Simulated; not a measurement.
{"step": "CHC(CF3)O* + O* → CC(CF3)O* + OH*", "face": "Ir(111)", "about": "Part of a network of reactions for the thermal atomic layer deposition of Ir on itself. The slab was cut from the crystal at rev-vdW-DF2's lattice (a = 3.859 Å), and is 11.1 Å thick, with its lowest 67% of atoms held. In rev-vdW-DF2's tests of this slab with Cl, CO and an adatom, a finer k-mesh than the energies' moved an energy of adsorption by up to 0.02 eV (1.0%), a wider cell (where the site was the same) by 0.05 eV (2.3%), and more held layers by 0.06 eV (2.9%), where the percentages are of those energies' mean size.", "method": "Plane-wave PAW DFT in our DFT code. rev-vdW-DF2 made the structures and vibrations, from starts that learned potentials proposed, and r²SCAN+rVV10, optB88-vdW and RPBE are single points on those structures. optB88-vdW is close kin to rev-vdW-DF2, so their agreement shows little, and RPBE has no dispersion, so it binds large fragments too weakly. A star marks what is adsorbed. Each fragment is alone in its cell on a clean face, where a film that grows is crowded and rough. Energies are electronic, with no zero-point energy unless they say so. The slab is Ir96, with its lowest 64 atoms held, in a cell of 1.03 nm² by 30 Å, with a dipole correction. Its k-mesh is 2×2 shifted for structures and 3×3 shifted for energies, which are extrapolated from a Gaussian smearing of 0.2 eV. Each energy had a search for lower electronic states. rev-vdW-DF2's also tested for a magnet, and the other methods have spin only where it found one. Wavenumbers are with the slab held still, so by the reduced mass the stretch of a bond to one of its atoms is too low, by up to about half where that atom is much the lighter. Reactants and products are each at their lowest found, and apart, from runs that aren't among those timed here. Atoms count as bonded within 1.22 times the sum of their covalent radii plus 0.1 Å, and hollows of different stacking aren't told apart.", "search": "The learned potential PET-MAD began 18 scans and 40 guesses with the bonds half made, and refined the lowest, which it also tried at 24 other places. Another learned potential climbed from 32 copies of the lowest tops. DFT tried 3 of the lowest paths, and a lower one may exist. Moves between sites and conformers are taken to be faster than the step. One calculator jumped between all these structures, which is the likely cause of any warning on its trajectory's energy.", "known_errors": ["Against 15 barriers of small molecules on Ru, Rh, Ir and NiAl, derived from measurements (three are those of functionals that match molecular beams, one of them RPBE), the mean absolute error was 0.41 eV (46% of the mean size) in rev-vdW-DF2, 0.50 (55%) in r²SCAN+rVV10, 0.35 (39%) in optB88-vdW and 0.16 (18%) in RPBE. On average rev-vdW-DF2 put the 7 from the gas 0.56 eV (77%) too low, the 5 splittings on the surface 0.29 eV (31%) too low and the 3 recombinations 0.28 eV (22%) too high. In rev-vdW-DF2, 29 differences between them of over 0.2 eV (0.87 on average) were 58% off, and 86% had the right sign. So rev-vdW-DF2 missed our pass mark (0.2 eV and 25%, with differences under 50% off and 85% right in sign). RPBE met it. Trends between faces are barely tested. No measured case had a halogen, a precursor or a large ligand, or was on Mo or a silicide.", "A random 162 steps were searched again on PET-MAD alone, about three times as hard and from another seed. In rev-vdW-DF2 its top was over 0.1 eV lower (about 14% of a typical barrier) in 24, and that much higher in 11. Only 10 of the lower ones were converged saddles that lead to the products, and those were at most 0.5 eV lower.", "As a test of the program alone, VASP made r²SCAN+rVV10 single points on the same structures for 1099 steps of smaller fragments without spin. Its barriers differed from our DFT code's by a mean 0.004 eV (0.6% of their mean size), and by at most 0.03."], "outcome": "The top is a saddle that was converged on DFT's forces, with a negative curvature along its mode. DFT relaxations from its two sides gave the structures before and after it. Those could stop at 0.05 eV/Å, so either may be a shelf and no true minimum.", "top_above_the_reactants_eV": {"rev-vdW-DF2": 1.51, "r²SCAN+rVV10": 1.54, "optB88-vdW": 1.61, "RPBE": 1.75, "range": "0.24 eV, 15% of their mean size (0.10 eV without RPBE)"}, "reaction_energy_eV": {"rev-vdW-DF2": 0.37, "r²SCAN+rVV10": 0.28, "optB88-vdW": 0.44, "RPBE": 0.54, "range": "0.26 eV, 64% of their mean size (0.16 eV without RPBE)", "signs": "agree"}, "rates": {"about": "By transition-state theory, at kT/h over the highest in free energy of the top and the two sides, with no tunnelling, diffusion or count of equivalent paths. Where two fragments meet, a constant is per site, and is to be multiplied by both coverages. The adsorbate's atoms vibrate harmonically on a rigid slab, with imaginary modes and those under 50 cm⁻¹ raised to that, which understates the entropy of what is loosely bound.", "°C": [200, 300, 400], "forward": {"rev-vdW-DF2_zero_point_change_to_the_top_eV": -0.2, "rev-vdW-DF2_prefactor_over_the_top_at_300_°C_per_s": "8.5e+12", "log10_rate_constant_per_s": {"rev-vdW-DF2": [-1.2, 1.3, 3.1], "r²SCAN+rVV10": [-1.5, 1.1, 2.9], "optB88-vdW": [-2.2, 0.5, 2.4], "RPBE": [-3.7, -0.7, 1.4], "range": [2.5, 2.0, 1.7], "range_without_RPBE": [1.0, 0.8, 0.7]}}, "backward": {"rev-vdW-DF2_zero_point_change_to_the_top_eV": -0.15, "rev-vdW-DF2_prefactor_over_the_top_at_300_°C_per_s": "5.6e+12", "log10_rate_constant_per_s": {"rev-vdW-DF2": [2.1, 4.0, 5.3], "r²SCAN+rVV10": [0.9, 3.0, 4.5], "optB88-vdW": [1.9, 3.8, 5.2], "RPBE": [1.5, 3.5, 4.9], "range": [1.2, 1.0, 0.8], "range_without_RPBE": [1.2, 1.0, 0.8]}}}, "in_rev-vdW-DF2": {"apart": {"CHC(CF3)O*": "C to 2 Ir; O to 1 Ir", "O*": "O to 3 Ir", "CC(CF3)O*": "C to 3 Ir; C to 1 Ir; O to 1 Ir", "OH*": "O to 2 Ir"}, "along_the_path": {"before": {"eV_against_the_top_on_the_structures_mesh": -1.47, "parting_C1–H2_Å": 1.09, "forming_H2–O9_Å": 2.73, "bonded": "C to 2 Ir; O to 1 Ir; O to 3 Ir"}, "top": {"eV_against_the_top_on_the_structures_mesh": 0.0, "parting_C1–H2_Å": 1.36, "forming_H2–O9_Å": 1.3, "bonded": "C to 3 Ir; C to 1 Ir; O to 1 Ir; O to 2 Ir"}, "after": {"eV_against_the_top_on_the_structures_mesh": -0.83, "parting_C1–H2_Å": 2.38, "forming_H2–O9_Å": 0.98, "bonded": "C to 3 Ir; C to 1 Ir; O to 1 Ir; O to 2 Ir"}}, "at_the_top": {"bonds_to_the_slab_Å": {"C1–Ir(s)": [1.98, 2.24, 2.24], "C3–Ir(s)": [2.17], "O4–Ir(s)": [2.07], "O9–Ir(s)": [2.02, 2.15]}, "own_bonds_Å": {"C1–H2": 1.36, "C1–C3": 1.48, "C3–O4": 1.34, "C3–C5": 1.53, "C5–F6": 1.35, "C5–F7": 1.35, "C5–F8": 1.35}, "bader_charge_e": -1.33, "bader_charges_e": {"C1": -0.47, "H2": 0.4, "C3": 0.58, "O4": -0.93, "C5": 1.78, "F6": -0.63, "F7": -0.61, "F8": -0.63, "O9": -0.81}, "work_function_eV": {"clean": 5.75, "with_it": 6.11}, "d_band_centre_of_the_bonded_atoms_when_clean_eV": -2.13, "largest_move_of_a_slab_atom_Å": 0.14, "wavenumbers_cm-1": "1592i 46 57 66 161 189 202 256 269 333 363 418 465 485 499 549 631 656 662 772 968 1052 1089 1093 1121 1240 1392", "structure_Å": "C1 0.00 0.00 1.44; H2 -0.69 -1.05 1.98; C3 0.89 1.01 2.05; O4 0.49 2.30 2.06; C5 1.73 0.66 3.28; F6 2.11 -0.64 3.26; F7 1.01 0.86 4.41; F8 2.84 1.42 3.36; O9 -1.25 -2.15 1.60; Ir(s) 1.67 0.60 0.08; Ir(s) 0.28 -1.79 0.13; Ir(s) -1.22 0.62 0.01; Ir(s) 0.24 2.94 0.11; Ir(s) -2.54 -1.79 0.09"}}, "run_times": ["a search for a fragment's poses with the learned potential PET-MAD (104 atoms): 893 s on 16 vCPUs (AMD EPYC).", "a search for a step's saddles with the learned potential PET-MAD (105 atoms): 2,354 s on 16 vCPUs (Intel Xeon).", "rev-vdW-DF2 search for a saddle and its ends in our DFT code, with the learned potential PET-MAD choosing the steps (105 atoms): 1,518 s on 16 vCPUs (AMD EPYC).", "rev-vdW-DF2 relaxation of a slab in our DFT code (96 atoms): 58 s on 16 vCPUs (AMD EPYC).", "rev-vdW-DF2 single point on a slab in our DFT code, with a search for lower electronic states, 3 runs (96 to 105 atoms): 37 to 1,648 s each on 16 vCPUs (AMD EPYC, Intel Xeon).", "r²SCAN+rVV10 single point on a slab in our DFT code, with a search for lower electronic states, 2 runs (96 to 105 atoms): 276 to 400 s each on 16 vCPUs (AMD EPYC).", "optB88-vdW single point on a slab in our DFT code, with a search for lower electronic states, 2 runs (96 to 105 atoms): 70 to 396 s each on 16 vCPUs (AMD EPYC, Intel Xeon).", "RPBE single point on a slab in our DFT code, with a search for lower electronic states, 2 runs (96 to 105 atoms): 52 to 121 s each on 16 vCPUs (AMD EPYC, Intel Xeon).", "searches for saddles and their ends with a learned potential, and not DFT (105 atoms): 15 s on one shared H100.", "rev-vdW-DF2 force constants of an adsorbate by finite differences in our DFT code, 2 runs (105 atoms): 752 to 941 s each on 16 vCPUs (AMD EPYC)."]}